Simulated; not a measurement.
{"formula": "LaYPdAu", "space_group": "F-43m", "property": "relaxed structure and formation energy", "method": {"name": "r²SCAN", "program": "our DFT code", "known_error": "On alloys and other crystals with few anions or none in our tests, it missed measured formation enthalpies by 0.05 eV per atom and volumes by 1.5% on average. Its competing phases and elements may have used any of our builds. Put on one zero, their energies agreed within 0.13 meV per atom in nine of ten, but about one magnetic run in fifty ended in another state."}, "notes": ["A learned potential took the relaxation's first steps, and DFT finished it. No distortion of lower symmetry was looked for, except any that an order of spins or orbitals brings, so the crystal may be unstable against one.", "The values with spin–orbit coupling rest on a further run, with no atom moved. All the others leave it out. In our tests on six compounds, our DFT code and VASP differed by 0.01 eV per atom on average in the coupling's effect on the formation energy.", "The hull is built from a list of measured and predicted phases of these elements, in the same method. Most of those were relaxed by a learned potential and then loosely by DFT, which in a few left the potential's cell as it was.", "In our tests the cohesive energies of 22 transition metals missed by 0.4 eV per atom on average, and a compound carries its elements' errors in proportion.", "The states at the Fermi level are averaged over about 0.1 eV.", "Our list of phases has no other structure of this formula, so none was compared."], "values": {"formation_energy_eV_per_atom": -0.808, "energy_above_hull_meV_per_atom": 102, "cohesive_energy_eV_per_atom": 4.7, "band_gap_eV": 0.0, "states_at_fermi_level_per_eV_per_atom": 0.74, "unenhanced_sommerfeld_coefficient_mJ_per_K2_per_mol_of_atoms": 1.75, "density_g_per_cm3": 9.13, "volume_Å3_per_atom": 24.15, "magnetic_order": "none", "formation_energy_with_spin_orbit_eV_per_atom": -0.82, "band_gap_with_spin_orbit_eV": 0.0, "states_at_fermi_level_with_spin_orbit_per_eV_per_atom": 0.74, "dimensions_of_bonding": 3, "is_polar": false, "nearest_neighbours_Å": {"La–Au": 3.15, "La–Pd": 3.15, "Y–Pd": 3.15}, "neighbours": {"La": "4 Au at 3.15 Å, 4 Pd at 3.15 Å and 6 Y at 3.64 Å", "Y": "4 Pd at 3.15 Å, 4 Au at 3.15 Å and 6 La at 3.64 Å", "Pd": "4 La at 3.15 Å, 4 Y at 3.15 Å and 6 Au at 3.64 Å", "Au": "4 La at 3.15 Å, 4 Y at 3.15 Å and 6 Pd at 3.64 Å"}, "lowest_mixture_of_other_formulas": [{"formula": "LaAu", "space_group": "Cmcm", "share_of_atoms": 0.5, "formation_energy_eV_per_atom": -0.9, "structure_is_from": "the Materials Project"}, {"formula": "YPd", "space_group": "Cmcm", "share_of_atoms": 0.5, "formation_energy_eV_per_atom": -0.921, "structure_is_from": "the Materials Project"}], "energy_above_that_mixture_meV_per_atom": 102}, "structure": {"cell": {"a": 7.283}, "sites": [["La", "4a", 0, 0, 0], ["Y", "4b", 0.5, 0.5, 0.5], ["Pd", "4c", 0.25, 0.25, 0.25], ["Au", "4d", 0.75, 0.75, 0.75]], "relaxed_in": "r²SCAN", "before_relaxation": {"source": "a calculated one from the Alexandria database", "space_group": "F-43m", "cell": {"a": 7.313}, "sites": [["La", "4a", 0, 0, 0], ["Y", "4b", 0.5, 0.5, 0.5], ["Pd", "4c", 0.25, 0.25, 0.25], ["Au", "4d", 0.75, 0.75, 0.75]]}}, "notes_on_the_results": {"notes": ["The formation energy is relative to double hcp La, hcp Y (ferromagnetic in r²SCAN, unlike the real metal; the moments lower that metal by about 40 meV per Y atom), fcc Pd (ferromagnetic in r²SCAN, unlike the real metal; the moments lower that metal by about 10 meV per Pd atom) and fcc Au.", "No lower state came from starting with parallel or opposed spins."]}, "run_times": {"relaxation_and_ground_state": ["The learned potential PET-MAD, first guess at the structure, which DFT may not use (4 atoms): 11 s on 4 vCPUs (AMD EPYC).", "Our DFT code, r²SCAN single point, 14 runs: from 4 s (4 atoms, 7×7×7 k-mesh, spin-polarised, light settings) to 35 s (8 atoms, 256 k-points, spin-polarised, light settings) on 4 vCPUs, summing to 3.1 min.", "Our DFT code, r²SCAN relaxation, 2 runs (4 atoms, 4 steps): 8 s (432 k-points) and 28 s (13×13×13 k-mesh) on 4 vCPUs.", "Our DFT code, r²SCAN single point with band energies (4 atoms, 8×8×8 k-mesh, bands at 96 k-points): 15 s on 4 vCPUs (Intel Xeon).", "Our DFT code, r²SCAN single point with density of states (4 atoms, 11×11×11 k-mesh): 14 s on 4 vCPUs (Intel Xeon).", "Our DFT code, r²SCAN+SOC single point with density of states (4 atoms, 11×11×11 k-mesh): 17 s on 16 vCPUs (Intel Xeon).", "Together these used 22 vCPU-minutes."]}}